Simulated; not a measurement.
{"material": "amorphous SiO₂/largely crystalline HfO₂ with an oxide layer of Sc, at 3.6×10¹⁴ cations/cm²", "family": "thinner and thicker dipole layers between amorphous silica and largely crystalline hafnia", "design": {"dopant": "Sc", "codopant": null, "share": 50, "cations": 4}, "added_cations_1e14_per_cm2": {"Sc": 3.63}, "method": "Learned potentials made this structure. NEP89 quenched the two films, and PET-MAD relaxed them, and then, with every mass set to 25 u, melted the middle of the stack at 5000 K, held it at 3200 K for 4.5 ps, cooled it to 1400 K in 9 ps and then to 100 K, and relaxed it. r²SCAN at 500 eV (PAW, Γ point, dipole correction) then relaxed it for up to 12 steps, towards 0.12 eV/Å. Atoms tagged 0 stayed where the potentials put them, and those tagged 2 moved as one body. The undoped stacks' and crystalline oxides' values were calculated beforehand in the DFT code, with the same PAW files. A threshold shift is the vacuum step of a blank, which is the same stack with a layer of HfO₂, less this stack's. The blank's layer has as many cations as this one. What HSE06 adds to the blank is taken from a blank with eight. No cell was tested for whether bonds still join the silica to the hafnia.", "check_against_measurements": "At this dose the method failed its check. With La, Al and Y, mean shifts from the blank were 0.165 V off, where predicting no shift gives 0.166, though the three came out in the measured order. From the stack with no layer, which wasn't the check's zero, they were 0.05 V off. The measured values were interpolated or scaled from other doses, and the other elements and quantities are unchecked at this one. Measured with Sc alone, in other stacks: −0.05 V for a whole film of its oxide, with fixed charge taken out (Adachi et al., ECS Transactions 11(4), 157, 2007).", "limits": "There is no silicon channel, gate metal or fixed charge, and the layer was put at the interface by hand. The potentials have no explicit long-range electrostatics. PET-MAD's energies favour large dipoles more than r²SCAN's do, so it probably exaggerates differences between layers. The slab's free faces can set its gap. The melt's height is fixed by an assumed volume for each oxide, which the added thickness mostly repeats.", "note": "This is one small glass. Its step scatters from glass to glass by 0.6 to 1.2 V, depending on the layer, so only the mean of many is a prediction. A state's shares are as the DFT code divides it among the atoms, and another division would give other shares.", "zero_of_the_shifts": "The blank only adds HfO₂ to HfO₂, which should shift nothing, yet its vacuum step lies 0.21 ± 0.05 V from that of the stack with no layer, for an unknown cause. So the zero of these shifts is unsure by about that much, and those from the blank were mostly more negative than the measured ones. This layer's mean shift is negative from the blank and positive from the stack with no layer, so the calculation doesn't show which way it moves a threshold.", "threshold_shift_of_all_cells_V": {"mean": -0.007, "standard_error": 0.067, "cells": 128, "mean_from_the_stack_with_no_layer": 0.206}, "r2SCAN": {"vacuum_step_hafnia_less_silica_eV": -2.423, "slab_gap_eV": 3.772, "highest_filled_state_shares": {"O": 0.95, "Si": 0.04, "Hf": 0.0, "Sc": 0.01}, "lowest_empty_state_shares": {"O": 0.39, "Si": 0.0, "Hf": 0.6, "Sc": 0.0}, "threshold_shift_V": 1.032, "largest_force_left_eV_per_angstrom": 0.158, "dopants": {"Sc": {"effective_coordination_number": 4.74, "oxygen_bond_angstrom": 2.081, "share_of_its_oxygens_on_Si": 0.62, "share_of_its_oxygens_on_Hf": 0.5}}, "Si_O_Si_bridges": 40, "oxygens_on_one_Si": 16, "O_O_bonds": 0}, "structure_from_the_learned_potentials": {"cell_angstrom": [10.5, 10.5, 28.0], "elements": "O O O O O O O O O O Si O O Si O Si O Si Si Si O O Si O Si Si O O O O O O O O O Si Si Si Si O O O O Si Si Si Si O O O O O O Si O Si Si Si O Si Si O O O Si O O O O O O O O O Hf O O Hf O O O O Hf Hf O Hf Hf O O O O O O O Hf Hf Hf O O O Hf O O O O Hf O O O O O Hf Hf O O O O Hf O O O Hf Hf O O Hf Hf O O O Hf O Hf O O Hf Hf O Hf O Hf O O O Sc O O O O O Sc Sc Sc O", "tags": "1111110101100110011011001100011111101000000011001010110101000101010000002122121222221111211211111221122111122212122222112121221122222111112122111111111111", "positions_angstrom": [[4.355, 6.039, 10.754], [6.268, 0.032, 14.959], [9.939, 10.098, 11.202], [1.502, 0.472, 9.908], [10.033, 4.508, 10.919], [0.702, 4.379, 13.35], [4.453, 9.65, 6.908], [9.18, 0.511, 13.707], [8.537, 1.467, 6.46], [8.843, 6.818, 10.991], [3.329, 5.834, 12.024], [7.376, 3.233, 5.147], [0.946, 4.693, 7.149], [6.395, 0.929, 17.864], [5.454, 0.439, 10.785], [6.876, 3.673, 9.07], [5.668, 2.308, 6.672], [6.211, 8.608, 12.212], [1.893, 1.995, 10.328], [7.638, 4.477, 6.188], [7.551, 4.672, 10.128], [7.006, 2.105, 9.526], [7.037, 1.801, 5.932], [3.736, 7.984, 8.967], [4.323, 1.192, 11.723], [0.018, 10.311, 9.695], [4.227, 7.091, 6.561], [0.634, 2.072, 6.74], [2.06, 8.692, 7.042], [10.059, 5.661, 15.564], [4.096, 4.862, 13.114], [2.807, 7.247, 12.607], [7.163, 9.883, 12.31], [2.108, 5.001, 11.31], [8.705, 5.6, 13.362], [10.15, 5.696, 7.172], [8.552, 6.999, 12.588], [1.544, 3.213, 7.478], [5.978, 0.838, 9.319], [6.539, 0.26, 5.555], [0.088, 8.867, 8.874], [5.784, 6.479, 8.537], [7.687, 3.846, 7.686], [4.573, 2.698, 7.798], [5.19, 9.352, 14.921], [4.91, 7.167, 9.768], [0.469, 8.68, 7.292], [9.09, 5.178, 6.047], [5.704, 8.239, 10.704], [5.279, 3.87, 8.712], [3.66, 9.909, 15.183], [10.352, 9.984, 6.516], [3.413, 2.22, 10.846], [9.936, 9.814, 12.836], [9.738, 0.863, 8.647], [0.834, 4.135, 11.78], [5.798, 6.813, 6.93], [8.994, 5.449, 10.159], [4.536, 1.378, 8.754], [9.944, 0.983, 7.046], [3.575, 8.362, 7.378], [6.983, 7.315, 12.787], [6.461, 5.6, 6.101], [5.01, 8.779, 13.365], [6.073, 9.755, 6.771], [4.927, 0.384, 17.407], [9.519, 5.755, 8.665], [6.605, 8.215, 6.619], [3.15, 3.108, 7.137], [6.627, 10.364, 8.187], [1.504, 2.949, 9.065], [10.481, 7.232, 6.775], [4.612, 1.232, 21.036], [9.819, 2.986, 15.402], [1.11, 7.953, 22.426], [1.107, 9.207, 20.842], [7.732, 0.22, 17.312], [6.359, 5.368, 21.325], [2.883, 5.046, 19.201], [1.112, 6.482, 21.038], [6.358, 3.994, 22.796], [8.106, 9.209, 20.843], [9.859, 5.37, 21.325], [4.612, 2.701, 22.427], [7.228, 3.006, 14.102], [8.218, 3.733, 18.772], [1.092, 4.248, 15.212], [9.649, 5.234, 19.23], [8.109, 6.484, 21.035], [8.11, 4.879, 17.105], [0.88, 9.971, 13.628], [1.113, 3.956, 20.846], [6.39, 0.016, 19.285], [0.826, 7.482, 17.778], [2.61, 6.25, 17.43], [1.246, 9.45, 18.349], [5.277, 3.7, 14.198], [2.861, 1.554, 22.853], [2.859, 3.995, 22.804], [1.024, 4.712, 17.445], [8.386, 4.448, 14.911], [9.855, 1.555, 22.853], [2.862, 6.805, 22.853], [6.163, 8.022, 18.549], [6.432, 2.516, 18.229], [6.36, 6.561, 16.867], [1.84, 2.31, 15.249], [6.359, 9.245, 22.801], [8.11, 1.237, 21.027], [4.61, 6.484, 21.034], [3.198, 8.149, 17.917], [9.857, 0.119, 21.326], [1.244, 3.366, 18.853], [6.358, 6.803, 22.852], [9.86, 6.805, 22.851], [4.616, 9.208, 20.841], [4.607, 3.956, 20.844], [2.859, 0.119, 21.325], [2.837, 10.365, 19.241], [6.427, 5.255, 15.258], [1.109, 1.232, 21.042], [4.577, 9.274, 18.723], [4.611, 7.953, 22.425], [1.195, 0.148, 16.801], [2.86, 9.246, 22.794], [8.11, 2.703, 22.422], [4.652, 3.97, 18.659], [9.9, 2.619, 18.718], [8.11, 3.961, 20.84], [6.364, 1.552, 22.85], [8.109, 7.954, 22.427], [9.858, 3.997, 22.797], [6.362, 0.116, 21.325], [3.024, 2.617, 18.218], [2.483, 5.695, 15.61], [9.82, 6.186, 17.422], [8.011, 9.18, 18.609], [6.41, 4.925, 19.218], [1.11, 2.705, 22.43], [9.876, 9.864, 19.056], [2.86, 5.367, 21.33], [9.855, 9.246, 22.798], [8.35, 7.589, 17.376], [5.183, 1.99, 12.881], [2.768, 9.106, 13.328], [5.613, 8.078, 15.878], [3.328, 0.08, 12.27], [4.506, 2.838, 15.767], [4.636, 5.585, 17.428], [0.98, 2.524, 11.558], [7.139, 0.95, 13.493], [3.299, 1.336, 16.263], [0.23, 1.092, 15.11], [9.455, 8.267, 13.082]]}, "structure_after_r2SCAN": {"cell_angstrom": [10.5, 10.5, 28.0], "elements": "O O O O O O O O O O Si O O Si O Si O Si Si Si O O Si O Si Si O O O O O O O O O Si Si Si Si O O O O Si Si Si Si O O O O O O Si O Si Si Si O Si Si O O O Si O O O O O O O O O Hf O O Hf O O O O Hf Hf O Hf Hf O O O O O O O Hf Hf Hf O O O Hf O O O O Hf O O O O O Hf Hf O O O O Hf O O O Hf Hf O O Hf Hf O O O Hf O Hf O O Hf Hf O Hf O Hf O O O Sc O O O O O Sc Sc Sc O", "tags": "1111110101100110011011001100011111101000000011001010110101000101010000002122121222221111211211111221122111122212122222112121221122222111112122111111111111", "positions_angstrom": [[4.373, 5.983, 10.733], [6.141, -0.115, 14.897], [9.878, 10.018, 11.158], [1.486, 0.416, 9.87], [10.026, 4.437, 10.821], [0.716, 4.362, 13.197], [4.453, 9.65, 6.908], [9.1, 0.298, 13.672], [8.537, 1.467, 6.46], [8.847, 6.782, 10.954], [3.342, 5.65, 11.955], [7.376, 3.233, 5.147], [0.946, 4.693, 7.149], [6.4, 0.376, 17.546], [5.503, 0.466, 10.822], [6.876, 3.673, 9.07], [5.668, 2.308, 6.672], [6.195, 8.456, 12.162], [1.866, 1.934, 10.286], [7.638, 4.477, 6.188], [7.529, 4.666, 10.14], [7.005, 2.105, 9.522], [7.037, 1.801, 5.932], [3.736, 7.984, 8.967], [4.242, 1.05, 11.712], [-0.007, 10.291, 9.67], [4.227, 7.091, 6.561], [0.634, 2.072, 6.74], [2.06, 8.692, 7.042], [10.048, 5.344, 15.365], [4.111, 4.644, 13.025], [2.773, 7.013, 12.606], [7.172, 9.704, 12.265], [2.157, 4.835, 11.171], [8.654, 5.409, 13.217], [10.15, 5.696, 7.172], [8.514, 6.854, 12.539], [1.544, 3.213, 7.478], [5.978, 0.838, 9.319], [6.539, 0.26, 5.555], [0.088, 8.867, 8.874], [5.784, 6.479, 8.537], [7.687, 3.846, 7.686], [4.573, 2.698, 7.798], [5.096, 9.167, 14.831], [4.887, 7.125, 9.741], [0.469, 8.68, 7.292], [9.09, 5.178, 6.047], [5.697, 8.189, 10.656], [5.279, 3.87, 8.712], [3.545, 9.661, 15.04], [10.352, 9.984, 6.516], [3.366, 2.119, 10.868], [9.858, 9.646, 12.757], [9.738, 0.863, 8.647], [0.832, 4.053, 11.645], [5.798, 6.813, 6.93], [8.981, 5.414, 10.125], [4.536, 1.378, 8.754], [9.944, 0.983, 7.046], [3.575, 8.362, 7.378], [6.945, 7.157, 12.749], [6.461, 5.6, 6.101], [4.973, 8.613, 13.279], [6.073, 9.755, 6.771], [4.863, -0.054, 17.202], [9.519, 5.755, 8.665], [6.605, 8.215, 6.619], [3.15, 3.108, 7.137], [6.627, 10.364, 8.187], [1.504, 2.949, 9.065], [10.481, 7.232, 6.775], [4.574, 0.606, 20.761], [9.821, 2.686, 15.073], [1.071, 7.327, 22.15], [1.069, 8.581, 20.567], [7.719, -0.39, 17.023], [6.32, 4.743, 21.05], [2.852, 4.495, 18.886], [1.074, 5.856, 20.763], [6.32, 3.368, 22.52], [8.067, 8.583, 20.568], [9.821, 4.744, 21.05], [4.573, 2.076, 22.152], [7.097, 2.786, 13.97], [8.159, 3.18, 18.474], [1.091, 3.935, 15.004], [9.671, 4.627, 18.984], [8.07, 5.859, 20.76], [8.142, 4.353, 16.843], [0.827, 9.806, 13.51], [1.074, 3.33, 20.57], [6.378, -0.509, 18.996], [0.749, 7.027, 17.597], [2.562, 5.818, 17.25], [1.217, 8.984, 18.098], [5.17, 3.495, 14.22], [2.823, 0.928, 22.578], [2.82, 3.369, 22.529], [0.97, 4.286, 17.17], [8.38, 4.163, 14.7], [9.816, 0.929, 22.578], [2.823, 6.18, 22.578], [6.125, 7.512, 18.408], [6.514, 1.948, 17.882], [6.279, 6.292, 16.653], [1.877, 2.006, 15.069], [6.32, 8.62, 22.526], [8.071, 0.611, 20.752], [4.571, 5.858, 20.759], [3.111, 7.743, 17.603], [9.818, -0.507, 21.051], [1.128, 2.893, 18.563], [6.32, 6.177, 22.577], [9.821, 6.179, 22.576], [4.577, 8.582, 20.565], [4.568, 3.331, 20.569], [2.82, -0.506, 21.05], [2.814, 9.838, 18.988], [6.39, 5.013, 15.077], [1.07, 0.606, 20.767], [4.538, 8.78, 18.437], [4.572, 7.327, 22.15], [1.2, -0.19, 16.623], [2.821, 8.62, 22.519], [8.071, 2.077, 22.146], [4.624, 3.453, 18.108], [9.842, 2.063, 18.345], [8.071, 3.335, 20.564], [6.326, 0.926, 22.575], [8.07, 7.328, 22.151], [9.819, 3.371, 22.522], [6.323, -0.509, 21.05], [2.856, 2.047, 18.014], [2.548, 5.279, 15.429], [9.776, 5.705, 17.234], [7.995, 8.66, 18.385], [6.346, 4.302, 18.911], [1.071, 2.079, 22.155], [9.844, 9.375, 18.832], [2.822, 4.741, 21.055], [9.816, 8.62, 22.523], [8.271, 7.082, 17.153], [4.953, 1.773, 13.015], [2.706, 8.899, 13.19], [5.506, 7.905, 15.811], [3.287, -0.156, 12.1], [4.51, 2.766, 16.068], [4.608, 5.306, 17.244], [0.918, 2.43, 11.504], [7.072, 0.766, 13.419], [3.159, 0.976, 16.214], [0.212, 0.806, 14.956], [9.413, 8.108, 13.078]]}, "run_times": ["melt and quench of 2 cells with the learned potential PET-MAD, 64 runs (154 atoms): 1,883 to 4,346 s each on 4 vCPUs (AMD EPYC, Intel Xeon).", "r²SCAN relaxation, 128 runs (154 atoms): 101 to 874 s each on 16 vCPUs (AMD EPYC, Intel Xeon).", "HSE06 single point, 4 runs (154 atoms): 328 to 434 s each on 16 vCPUs (AMD EPYC)."]}